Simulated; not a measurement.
{"formula": "Sc5HfIn6", "space_group": "Immm", "property": "magnetic ground state among collinear orders", "method": {"name": "r²SCAN", "program": "dft", "known_error": "On metals with no moment on V to Ni or in an f shell in our tests, it told rightly whether a magnet has a net moment or is an antiferromagnet in 4 of 7, gave moments to 7 of 18 that have no magnetic order, and made weak magnets' moments several times too large. Its competing phases and elements may have used any of our builds. Put on one zero, their energies agreed within 0.13 meV per atom in nine of ten, but about one magnetic run in fifty ended in another state."}, "notes": ["The moments are spins alone, and a site's is that within a sphere whose radius is about 0.4 of its atom's shortest bond.", "A label such as Sc1 counts that element's sites, in the structure's order.", "The values with spin–orbit coupling rest on a further run, with no atom moved and the spins started along c. All the others leave it out.", "r²SCAN can give a metal moments that are too large, or that the real one lacks, and can choose the wrong order."], "caution": "Some of these results are doubtful; see the notes after them.", "structure": {"cell": {"a": 4.483, "b": 8.806, "c": 13.436}, "sites": [["Sc", "2a", 0, 0, 0], ["Sc", "4i", 0, 0, 0.3354], ["Sc", "4j", 0.5, 0, 0.1676], ["Hf", "2d", 0.5, 0, 0.5], ["In", "4h", 0, 0.2512, 0.5], ["In", "8l", 0, 0.2493, 0.1663]], "relaxed_in": "r²SCAN", "starting_structure": "a calculated one from the Alexandria database"}, "values": {"magnetic_order": "antiferromagnetic", "kind_of_order_is_decided_in_this_method": false, "net_moment_μB_per_formula_unit": 0.0, "site_moments_μB": {"Sc1": [0.42, -0.42], "Sc2": [0.45, -0.45], "Sc3": [0.42, -0.42], "Hf": [0.55, -0.55]}, "with_spin_orbit": {"sizes_of_spin_moments_μB": {"Sc": 0.42, "Hf": 0.53}}, "without_it_on_the_same_k_points": {"sizes_of_spin_moments_μB": {"Sc": 0.42, "Hf": 0.54}}, "list_of_orders": [{"order": "the ground state's order (spins opposed in none of the Hf–Sc2 pairs at 3.16 Å, none of the Sc2–Sc3 pairs at 3.18 Å, all of the Hf–Sc1 pairs at 4.38 Å, none of the Sc2–Sc2 pairs at 4.44 Å and none of the Hf–Sc3 pairs at 4.48 Å)", "energy_meV_per_magnetic_atom": -2.5}, {"order": "parallel spins", "energy_meV_per_magnetic_atom": 0}, {"order": "spins opposed in all of the Hf–Sc3 pairs at 4.48 Å (0.5 μB on only 2/5 of the Sc)", "energy_meV_per_magnetic_atom": 19.1}]}, "ground_state": {"method": "r²SCAN", "program": "dft", "energy_above_hull_meV_per_atom": 11}, "notes_on_the_results": {"notes": ["By their coarse meshes of k-points, the list's energies can be several meV off.", "The magnetic order is undecided, since the lowest states are too close to rank with confidence. One of them has a net moment of 3.6 μB per formula unit, and the values are for another. Spins are parallel out to 3.18 Å, and opposed in all of the Hf–Sc1 pairs at 4.40 Å and in all of the Sc2–Sc3 pairs at 4.40 Å. The spins form alternating (010) layers, 4.4 Å apart.", "This is the lowest state found from 30 collinear starts. The list's distances and energies, per Sc or Hf atom, are from rougher runs with fewer k-points, on the structure relaxed from parallel spins. With the two compared states relaxed and with the full k-points, this state lies 1.6 meV per Sc or Hf atom below parallel spins. The list leaves out further states, from +19.2 up."]}}